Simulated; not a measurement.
{"property": "adsorption energy", "adsorbate": "MoO2Cl2", "adsorbate_name": "dichlorodioxomolybdenum", "adsorbate_formula": "Cl2MoO2", "surface": "bare CoSi₂(111), ending in a Si–Co–Si trilayer", "series": ["Adsorption of compounds of Mo on bare CoSi₂(111), ending in a Si–Co–Si trilayer, changing the ligands", "Adsorption of MoO2Cl2 on bare silicides and aluminides, changing the compound"], "definition": "The energy of the slab with one adsorbate, less those of the relaxed clean slab and the free adsorbate, so that a negative one means binding. It has no zero-point, thermal or spin–orbit term.", "method": "Plane-wave PAW DFT, with a dipole correction and Gaussian smearing of 0.2 eV, extrapolated to none. r²SCAN+rVV10 relaxed the slabs at a cutoff of 570 eV with a shifted 3×3 mesh. rev-vdW-DF2 and vdW-DF2 each relaxed the lowest structure and its references again, with no search of its own (so a looser form may be lower in it) and with the slab scaled to its own lattice, at 510 eV (570 for vdW-DF2). The free adsorbate is in a box, at Γ with 0.01 eV of smearing. The DFT code's cutoffs are the middle of a smooth edge, and its single points have its search for lower electronic states. The slab's runs have no spin, and that with the adsorbate was tested for a magnetic state.", "slab": "The slab was cut from the bulk crystal, with 3 Si–Co–Si trilayers. The lowest is held at the bulk's places. Its cell has 54 Si and 27 Co, and one adsorbate on one side, which is 0.91 per nm².", "search": "The learned potential PET-MAD with D3 and another learned potential proposed poses from 208 starts and 48 further moves. DFT took a few steps in 10 trials, and went on to relax 3. The search was for the whole molecule, and didn't look for its reactions, whose products may lie much lower. Starts were put in contact, so a barrier may lie between the gas and a structure here.", "known_errors": "This sort of face wasn't checked against measurements. On others r²SCAN+rVV10 mostly bound small adsorbates too strongly, with mean errors of 23% for atoms, radicals and CO on bare metals, 31% for other molecules there and 41% on bare conducting compounds. Against the RPA on its own structures, on Cu, Ru, Mo and TiN, r²SCAN+rVV10 bound molecules more strongly by 0.42 eV on average (44%, in 38 cases), and atoms and radicals by 0.45 eV (12%, in 17). rev-vdW-DF2 did so by 21% and 13%. In 70 random cases, two searches that were at least as thorough as this one differed by over 0.05 eV in five (by up to 1.2 eV, or about 50%), and in a sixth only one of them found a minimum with the molecule whole. So a lower structure is missed in a few per cent or more. In 25 cases, 1.3 to 2 times the area moved the energy by 0.02 eV on average (1%), and 0.19 at most. On ten metallic faces two more held layers moved CO's and O's energies by 0.06 eV on average (2%), and by 0.13 at most.", "doubts": ["Some of these results are doubtful; see the notes after them."], "adsorption_energy_eV": {"r²SCAN+rVV10": -3.44, "rev-vdW-DF2": -2.82, "vdW-DF2": null}, "why_null": {"vdW-DF2": "It didn't keep this form in that functional. It is split into ClMoO2 (bonded to the surface's Co and Si) and Cl (bonded to the surface's Si). Within the adsorbate 1 Mo–Cl bond opened."}, "agreement": "The 2 functionals agree on the sign. They span 0.62 eV, or 18% of r²SCAN+rVV10's value.", "in_r²SCAN+rVV10": {"geometry": {"about": "A bond here is a distance within 0.4 Å of the sum of two covalent radii, or 0.3 Å with H.", "binding": "Its Mo is bonded to 3 Co and 2 Si of the surface; 2 of its O are each bonded to 1 Co and 1 Si of the surface; 1 of its Cl is bonded to 1 Si of the surface.", "bonds_to_the_surface": {"adsorbate Mo (which had bonds to 2 Cl and 2 O) to surface Co": {"ang": [2.51, 2.63, 2.64], "bond_index_ICOBI": [0.4, 0.28, 0.27]}, "adsorbate Mo (which had bonds to 2 Cl and 2 O) to surface Si": {"ang": [2.53, 2.57], "bond_index_ICOBI": [0.45, 0.46]}, "adsorbate O (which had bonds to 1 Mo) to surface Si": {"ang": [1.67, 1.67], "bond_index_ICOBI": [0.75, 0.75]}, "adsorbate Cl (which had bonds to 1 Mo) to surface Si": {"ang": [2.15], "bond_index_ICOBI": [0.69]}, "adsorbate O (which had bonds to 1 Mo) to surface Co": {"ang": [1.98, 1.98], "bond_index_ICOBI": [0.26, 0.26]}}, "height_of_its_lowest_Mo_over_the_outermost_Si_ang": 0.97, "its_most_changed_bonds_free_and_adsorbed_ang": {"Mo–Cl": [[2.249, 2.783], [2.249, 2.338]], "Mo–O": [[1.675, 2.044], [1.675, 2.043]]}, "largest_move_in_the_slab_but_for_H_ang": {"Si": 0.4}, "shortest_distance_to_its_periodic_images_ang": 7.2}, "parts_of_the_energy_eV": {"straining_the_slab": 0.89, "straining_the_adsorbate": 8.85, "joining_the_two_in_those_shapes": -13.18}, "rVV10's_term_within_the_whole_eV": -0.59, "bader_charges_e": {"net_on_the_adsorbate's_atoms": -2.61, "at_its_closest_bonds_before_and_after": {"adsorbate Mo (which had bonds to 2 Cl and 2 O)": [2.46, 1.33], "adsorbate Cl (which had bonds to 1 Mo)": [-0.48, -0.7], "surface Si": [0.57, 0.4], "adsorbate O (which had bonds to 1 Mo)": [-0.75, -1.36]}}, "dipole_of_the_free_adsorbate_debye": 1.22, "work_function_clean_and_covered_eV": [5.33, 5.78], "d_band_centre_of_the_clean_site_from_the_fermi_level_eV": {"Co": -1.28}, "vibrations": {"about": "Harmonic and unscaled. The slab is fixed but for atoms bonded to the adsorbate (unless 6.5 or more times as heavy as their partner), so some modes are partly the slab's. The zero-point change is with all of it fixed. The adsorbed list has only modes with over 12% of their kinetic energy on the adsorbate, so it may lack the Co–Mo, Mo–Si and Si–Cl stretching against the surface, in which mostly the slab's lighter atom moves. Modes against the surface are rough, and those under 100 cm⁻¹ aren't listed.", "free_per_cm": [1036, 1007, 458, 440, 344, 240, 207, 177, 117], "adsorbed_per_cm": [798, 792, 503, 484, 458, 455, 419, 418, 413, 404, 377, 342, 267, 242, 238, 230, 197, 193, 176, 174, 162, 152, 134, 127, 121, 103], "change_of_zero_point_energy_on_adsorption_eV": 0.04}, "other_relaxed_structures": [{"binding": "Its Mo is bonded to 1 Co and 1 Si of the surface; 2 of its O are each bonded to 1 Si of the surface; 1 of its Cl is bonded to 1 Si of the surface.", "closest_bonds": ["adsorbate Mo (which had bonds to 2 Cl and 2 O) to surface Co, 2.27 Å", "adsorbate O (which had bonds to 1 Mo) to surface Si, 1.71 Å"], "energy_from_the_same_zero_eV": -2.72}, {"binding": "It is split into ClMoO2 (bonded to the surface's Co and Si) and Cl (bonded to the surface's Si). Within the adsorbate 1 Mo–Cl bond opened.", "energy_from_the_same_zero_eV": -2.27}], "structure": {"about": "In Å, from the slab's nearest atom, with z along the outward normal.", "cell_ang": [[11.259, 0.0, 0.0], [-5.629, 9.75, 0.0], [0.0, 0.0, 29.0]], "adsorbate": ["Mo 0.02 2.45 0.76", "O 1.14 0.75 0.97", "O -0.89 4.26 0.97", "Cl 2.17 3.69 2.02", "Cl -0.88 1.92 2.85"], "nearest_atoms_of_the_slab": ["Si 0.00 0.00 0.00", "Si -2.10 3.66 -0.01", "Co 1.90 1.39 -0.74", "Co 0.05 4.61 -0.74", "Si 2.11 3.66 -0.12", "Co -1.73 1.44 -0.71", "Si 0.10 2.49 -1.77", "Si 3.89 0.25 -0.24", "Si 0.06 6.90 -0.25", "Si 1.94 -0.77 -1.71", "Si -1.81 5.71 -1.71", "Co 0.04 -1.89 -0.96", "Co -3.73 4.63 -0.96", "Co 3.81 4.64 -1.10"]}}, "as_the_other_functionals_relaxed_it": {"rev-vdW-DF2": {"lattice_longer_by_percent": 0.8, "bond_from_its_Mo_to_Co_ang": 2.56}}, "orbital_levels_from_the_vacuum_eV": {"about": "An empty level within 1.2 eV of the vacuum is left out.", "r²SCAN+rVV10": {"free_adsorbate": {"highest_filled": -8.68, "lowest_empty": -4.51}}}, "notes_on_the_results": {"doubts": ["It counts as whole, but has 2 Mo–O and 1 Mo–Cl bonds stretched by over 18%, and so has gone part of the way to a reaction."]}, "runs_below": "They are those on the slab with its adsorbate, and any that ran out of memory. The references' had like inputs, and are left out with their warnings. The first steps were stopped after six on purpose, which the DFT code can call a failure.", "run_times": ["relaxations with a learned potential, and not DFT (86 atoms): 18 s on one shared H100.", "search for poses with the learned potential PET-MAD-S 1.6.0 and D3 (86 atoms): 1,092 s on 16 vCPUs (AMD EPYC).", "r²SCAN+rVV10 first steps from several poses in the DFT code, 3 runs (86 atoms): 916 to 1,403 s each on 8 vCPUs (AMD EPYC, Intel Xeon).", "r²SCAN+rVV10 relaxation, 3 runs (86 atoms): 308 to 438 s each on 8 vCPUs (Intel Xeon).", "r²SCAN+rVV10 forces at displaced structures, for vibrations, in the DFT code (86 atoms): 15,420 s on 8 vCPUs (Intel Xeon).", "r²SCAN+rVV10 single point (86 atoms): 725 s on 16 vCPUs (AMD EPYC).", "r²SCAN+rVV10 single point, 2 runs (86 atoms): 273 to 437 s each on 8 vCPUs (AMD EPYC, Intel Xeon).", "rev-vdW-DF2 relaxation (86 atoms): 205 s on 8 vCPUs (AMD EPYC).", "rev-vdW-DF2 single point (86 atoms): 63 s on 8 vCPUs (AMD EPYC).", "vdW-DF2 relaxation (86 atoms): 1,118 s on 8 vCPUs (Intel Xeon).", "vdW-DF2 single point (86 atoms): 205 s on 8 vCPUs (Intel Xeon)."]}